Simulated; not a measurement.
{"formula": "Rb2AuSbS4", "space_group": "Pbcm", "property": "effective masses", "method": {"name": "r²SCAN+rVV10 without spin–orbit coupling or phonons, as the bare bands' conductivity masses, averaged over each edge's carriers at 300 K", "program": "The DFT code and BoltzTraP2 26.3.1", "known_error": "In our tests against HSE06 with spin–orbit coupling, r²SCAN's mean masses were 8% off for the electrons of 12 semiconductors and 13% off for the holes of nine, which were mostly too light."}, "notes": ["A carrier's mass is the harmonic mean over directions.", "The distance to the next band is the least at one k-point, among the states within 0.1 eV of the edge.", "Spin–orbit coupling on its heavy atoms can change the masses markedly.", "Coordinates of k are in the reciprocal axes of the conventional cell.", "The remaining notes are on the crystal's structure and ground state.", "The gap in r²SCAN+rVV10 is typically 20 to 30% too narrow, by our tests."], "structure": {"cell": {"a": 6.699, "b": 20.055, "c": 7.159}, "sites": [["Rb", "4d", 0.0959, 0.17, 0.25], ["Rb", "4d", 0.3014, 0.488, 0.25], ["Au", "4c", 0.6019, 0.25, 0], ["Sb", "4d", 0.2058, 0.8902, 0.25], ["S", "4d", 0.0997, 0.3373, 0.25], ["S", "4d", 0.1962, 0.0058, 0.25], ["S", "8e", 0.3957, 0.636, 0.0214]], "relaxed_in": "r²SCAN+rVV10", "starting_structure": "a calculated one from the Materials Project"}, "values": {"electron_mass_mₑ": 0.61, "electron_masses_by_direction_mₑ": {"along c": 0.3, "along b": 1.1, "along a": 1.6}, "electron_density_of_states_mass_mₑ": 0.74, "effective_density_of_conduction_states_at_300_K_per_cm3": 1.6e+19, "conduction_bottom_at": "zone-boundary point k = (0.5, 0, 0)", "distance_to_the_next_conduction_band_eV": 0.0, "hole_mass_mₑ": 0.88, "hole_masses_by_direction_mₑ": {"along c": 0.31, "along b": 9.3, "along a": 16}, "hole_density_of_states_mass_mₑ": 2.4, "effective_density_of_valence_states_at_300_K_per_cm3": 9.6e+19, "valence_top_at": "Γ", "distance_to_the_next_valence_band_eV": 0.0}, "ground_state": {"method": "r²SCAN+rVV10", "program": "dft", "energy_above_hull_meV_per_atom": 10, "magnetic_order": "none"}, "run_times": {"this_property": ["r²SCAN+rVV10 single point with band energies, 6 runs (32 atoms, 12 k-points): from 17 s (bands at 18 k-points) to 2.1 min (bands at 320 k-points) on 16 vCPUs (AMD EPYC), summing to 7.5 min.", "BoltzTraP2, band interpolation and Boltzmann transport (32 atoms, 10 bands, 507 irreducible k-points): 10 s on 4 vCPUs (AMD EPYC).", "Together these used 2.0 vCPU-hours."]}}